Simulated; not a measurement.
{"formula": "Au4Sn2GeBi", "space_group": "I4/mmm", "property": "orbital make-up of the electronic states", "method": {"name": "r²SCAN, with Löwdin's projections of the states", "program": "our DFT code", "known_error": "In our tests on 61 crystals, our DFT code and VASP agreed within 0.05 eV on a centre and 1 point on a share nine times in ten, but another choice of orbitals often changes a share by 10 to 60% of itself, and typically moves a centre by 0.1 eV, or by 0.3 for an early metal's d and 0.7 for a metal's p."}, "notes": ["Our DFT code projects the states on free atoms' orbitals, made orthogonal by Löwdin's method, and our own script averages over energy, so counts and shares are approximate.", "A shell's centre is the mean energy of the middle 80% of its filled states, over all its element's atoms, and its marks are the means around their 10% and 90% points. Its count includes its share of the bonds, so a formally empty shell has one too.", "Energies are from the Fermi level, and states are counted down to −12 eV, or −17 for Sn 5s, Sn 5p, Ge 4s, Ge 4p, Bi 6s and Bi 6p. A shell may have gaps between its marks, so its centre is a mean and needn't be a level. Weight in a distant band can pull a mark far out, and the centre too.", "Densities of states are of both spins, and are converged to about 5%, except beside narrow peaks and in dips. Those at the Fermi level are averaged over about 0.1 eV, so beside a steep edge they take in its tail.", "The rest of the states lies in shells that aren't named, such as most elements' outer s, or in no orbital, as between the atoms. Most metals' empty p shells aren't projected on, so their neighbours' counts and shares take in part of that weight.", "These states are calculated without spin–orbit coupling, which would split Au 5d, Bi 6p and Sn 5p."], "structure": {"cell": {"a": 5.699, "c": 11.253}, "sites": [["Au", "4c", 0, 0.5, 0], ["Au", "4e", 0, 0, 0.2317], ["Sn", "4d", 0, 0.5, 0.25], ["Ge", "2a", 0, 0, 0], ["Bi", "2b", 0, 0, 0.5]], "relaxed_in": "r²SCAN", "starting_structure": "a calculated one from the Alexandria database"}, "values": {"filled_shells": {"Au 5d": {"electrons_per_atom": 9.6, "centre_eV": -4.84, "lower_mark_eV": -5.8, "upper_mark_eV": -3.6}, "Sn 5s": {"electrons_per_atom": 1.7, "centre_eV": -7.02, "lower_mark_eV": -9.2, "upper_mark_eV": -1.6}, "Sn 5p": {"electrons_per_atom": 2.5, "centre_eV": -3.46, "lower_mark_eV": -6.6, "upper_mark_eV": -0.4}, "Ge 4s": {"electrons_per_atom": 1.8, "centre_eV": -8.15, "lower_mark_eV": -9.9, "upper_mark_eV": -2.0}, "Ge 4p": {"electrons_per_atom": 2.6, "centre_eV": -3.49, "lower_mark_eV": -6.4, "upper_mark_eV": -0.4}, "Bi 6s": {"electrons_per_atom": 1.9, "centre_eV": -11.07, "lower_mark_eV": -12.1, "upper_mark_eV": -4.1}, "Bi 6p": {"electrons_per_atom": 3.2, "centre_eV": -3.32, "lower_mark_eV": -6.5, "upper_mark_eV": -0.5}}, "states_at_the_fermi_level_per_eV_per_atom": 0.44, "mean_states_per_eV_per_atom_in_ranges_from_the_fermi_level": {"−1.5 to 0 eV": 0.41, "−0.3 to 0 eV": 0.43, "0 to 0.3 eV": 0.46, "0 to 1.5 eV": 0.43}, "shares_at_the_fermi_level_percent": {"Sn 5p": 34, "Ge 4p": 19, "Bi 6p": 17, "Au 5d": 12, "Sn 5s": 5, "Ge 4s": 1, "Bi 6s": 1, "the rest": 12}, "states_at_the_fermi_level_per_eV_per_atom_of_its_element": {"Au 5d": 0.1, "Sn 5s": 0.081, "Sn 5p": 0.59, "Ge 4s": 0.049, "Ge 4p": 0.68, "Bi 6s": 0.033, "Bi 6p": 0.6}}, "ground_state": {"method": "r²SCAN", "program": "our DFT code", "energy_above_hull_meV_per_atom": 91, "magnetic_order": "none"}, "notes_on_the_results": {"notes": ["Within 1.5 eV of the Fermi level the density of states, per eV and atom and averaged over about 0.1 eV, is highest (0.48) at +0.25 eV. Within 1.5 eV of the Fermi level it is lowest (0.30) at the lower end of that range.", "The remaining notes are on the crystal's structure and ground state.", "The crystal's relaxation began in space group Fmmm with 8 atoms in the primitive cell, and ended within 0.03 Å of the higher symmetry of space group I4/mmm."]}, "run_times": {"this_property": ["Our DFT code, r²SCAN single point with density of states (8 atoms, 7×7×7 k-mesh, 13×13×13 k-mesh for the density of states): 28 s on 16 vCPUs (AMD EPYC)."]}}